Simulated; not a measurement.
{"formula": "FePd9Au2", "space_group": "P4/mmm", "property": "relaxed structure and formation energy", "method": {"name": "r²SCAN", "program": "dft", "known_error": "On magnetic metals in our tests, it missed measured formation enthalpies by 0.08 eV per atom and volumes by 2% on average. Its competing phases and elements may have used any of our builds. Put on one zero, their energies agreed within 0.13 meV per atom in nine of ten, but about one magnetic run in fifty ended in another state."}, "notes": ["A learned potential took the relaxation's first steps, and DFT finished it. No distortion of lower symmetry was looked for, except any that an order of spins or orbitals brings, so the crystal may be unstable against one.", "The values with spin–orbit coupling rest on a further run, with no atom moved and the spins started along c. All the others leave it out.", "The hull is built from a list of measured and predicted phases of these elements, in the same method. Most of those were relaxed by a learned potential and then loosely by DFT, which in a few left the potential's cell as it was.", "In our tests the cohesive energies of 22 transition metals missed by 0.4 eV per atom on average, and a compound carries its elements' errors in proportion.", "The states at the Fermi level are averaged over about 0.1 eV.", "A label such as Pd1 counts that element's sites, in the structure's order.", "The formation energy is relative to ferromagnetic bcc Fe, fcc Pd (ferromagnetic in r²SCAN, unlike the real metal; the moments lower that metal by about 10 meV per Pd atom) and fcc Au.", "Our list of phases has no other structure of this formula, so none was compared.", "r²SCAN puts the magnetic metals Cr, Fe and Co too low in energy beside many of their compounds, so one that has been made can seem unstable, most of all where that element is among its competing phases. In our tests, the formation energies of CoSb, Co₂P, Zr₂Co, HfCo₂, FeGe, FeSi and Cr₃Si lay about 0.1 to 0.2 eV per atom above measured ones, but those of Pt's alloys with Cr or Fe (CrPt₃, FePt, FePt₃ and Fe₃Pt) lay about as far below.", "r²SCAN can give a metal moments that are too large, or that the real one lacks, and can choose the wrong order."], "caution": "Some of these results are doubtful; see the notes after them.", "structure": {"cell": {"a": 3.936, "c": 11.741}, "sites": [["Fe", "1a", 0, 0, 0], ["Pd", "1c", 0.5, 0.5, 0], ["Pd", "2e", 0, 0.5, 0.5], ["Pd", "2h", 0.5, 0.5, 0.3276], ["Pd", "4i", 0, 0.5, 0.1566], ["Au", "2g", 0, 0, 0.3298]], "relaxed_in": "r²SCAN", "before_relaxation": {"source": "a calculated one from the Alexandria database", "space_group": "P4/mmm", "cell": {"a": 3.974, "c": 11.841}, "sites": [["Fe", "1a", 0, 0, 0], ["Pd", "1c", 0.5, 0.5, 0], ["Pd", "2e", 0, 0.5, 0.5], ["Pd", "2h", 0.5, 0.5, 0.3279], ["Pd", "4i", 0, 0.5, 0.1566], ["Au", "2g", 0, 0, 0.3295]]}}, "values": {"formation_energy_eV_per_atom": -0.103, "energy_above_hull_meV_per_atom": 9, "cohesive_energy_eV_per_atom": 4.14, "band_gap_eV": 0.0, "states_at_fermi_level_per_eV_per_atom": 0.89, "unenhanced_sommerfeld_coefficient_mJ_per_K2_per_mol_of_atoms": 2.11, "density_g_per_cm3": 12.85, "volume_Å3_per_atom": 15.16, "magnetic_order": "antiferromagnetic", "kind_of_order_is_decided_in_this_method": false, "net_moment_μB_per_formula_unit": 0.0, "formation_energy_with_spin_orbit_eV_per_atom": -0.106, "band_gap_with_spin_orbit_eV": 0.0, "states_at_fermi_level_with_spin_orbit_per_eV_per_atom": 0.91, "dimensions_of_bonding": 3, "is_polar": false, "nearest_neighbours_Å": {"Fe–Pd": 2.69, "Pd–Pd": 2.69, "Pd–Au": 2.78}, "neighbours": {"Fe": "12 Pd (8 at 2.69 and 4 at 2.78 Å) [cuboctahedron]", "Pd1": "8 Pd at 2.69 Å and 4 Fe at 2.78 Å [cuboctahedron]", "Pd2": "8 Pd (4 at 2.78 and 4 at 2.82 Å) and 4 Au at 2.81 Å [cuboctahedron]", "Pd3": "4 Au at 2.78 Å and 8 Pd (4 at 2.81 and 4 at 2.82 Å) [cuboctahedron]", "Pd4": "2 Fe at 2.69 Å, 8 Pd (2 at 2.69, 4 at 2.78 and 2 at 2.81 Å) and 2 Au at 2.83 Å [cuboctahedron]", "Au": "12 Pd (4 at 2.78, 4 at 2.81 and 4 at 2.83 Å) [cuboctahedron]"}, "shortest_distances_of_other_pairs_Å": {"Fe–Au": 3.87, "Fe–Fe": 3.94, "Au–Au": 3.94}, "lowest_mixture_of_other_formulas": [{"formula": "FePd8", "space_group": "I4/mmm", "share_of_atoms": 0.5, "formation_energy_eV_per_atom": -0.104, "structure_is_from": "OQMD"}, {"formula": "PdAu", "space_group": "I4_1/amd", "share_of_atoms": 0.333, "formation_energy_eV_per_atom": -0.111, "structure_is_from": "our own calculations"}, {"formula": "FePd5", "space_group": "Cmmm", "share_of_atoms": 0.167, "formation_energy_eV_per_atom": -0.135, "structure_is_from": "Alexandria"}], "energy_above_that_mixture_meV_per_atom": 9}, "notes_on_the_results": {"notes": ["The magnetic order is undecided, since the lowest states are too close to rank with confidence."]}, "run_times": {"relaxation_and_ground_state": ["The learned potential PET-OMat, first guess at the structure, which DFT may not use (12 atoms): 9 s on 4 vCPUs (AMD EPYC).", "r²SCAN single point, 7 runs (12 atoms): from 13 s (243 k-points, light settings) to 24 s (243 k-points, spin-polarised, light settings) on 4 vCPUs (AMD EPYC), summing to 2.4 min.", "r²SCAN single point, 9 runs (spin-polarised): from 8 s (24 atoms, 100 k-points, light settings) to 83 s (48 atoms, 64 k-points, light settings) on 16 vCPUs (AMD EPYC), summing to 4.4 min.", "r²SCAN relaxation, 2 runs (12 atoms, spin-polarised): 17 s (196 k-points, 5 steps) and 24 s (486 k-points, 4 steps) on 16 vCPUs (AMD EPYC).", "r²SCAN single point with band energies (24 atoms, 324 k-points, bands at 77 k-points, spin-polarised): 89 s on 16 vCPUs (AMD EPYC).", "r²SCAN single point with density of states (24 atoms, 98 k-points, 784-point k-mesh for the density of states, spin-polarised): 51 s on 16 vCPUs (AMD EPYC).", "r²SCAN+SOC single point with density of states (24 atoms, 98 k-points, 784-point k-mesh for the density of states): 3.6 min on 16 vCPUs (AMD EPYC).", "Together these used 3.1 vCPU-hours."]}}